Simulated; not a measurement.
{"formula": "YAg3P2S8", "space_group": "C2/c", "property": "Seebeck coefficient against doping and temperature", "of": {"carriers": "holes"}, "method": {"name": "Boltzmann equation at a constant relaxation time, on HSE06's bands with spin–orbit coupling, as our own script fitted them to its levels and r²SCAN's", "program": "The DFT code and BoltzTraP2 26.3.1", "known_error": "In our only tests with gaps over 1 eV in r²SCAN, on three oxides and TiCoSb, whose gaps reach 2.2 eV, it fell short of all 14 measured coefficients, typically by a third."}, "notes": ["BoltzTraP2 interpolated the bands from 231 k-points that symmetry leaves distinct, and misses further points near the edges by about 2 meV.", "Each mass is that of one parabolic band with as many holes and the same conductivity or Seebeck coefficient.", "The values without an axis are for grains of all orientations side by side. In so low a symmetry the axes are the conductivity's principal ones, which are found anew at each doping and temperature.", "While one sign of carrier conducts, the coefficient depends on how the relaxation time changes with energy, and not on its length. The second set of values has scattering in proportion to the density of states, which in doped crystals missed measurements by more, nearly always falling short, and sometimes had the wrong sign.", "The highest power factor is sought among the dopings of 10¹⁷ to 10²¹ per cm³ that give the coefficient the carriers' own sign, and leave the Fermi level within 0.5 eV of the gap.", "Doping only moves the Fermi level in the static crystal's bands, which is crude at 10²¹ per cm³. Phonon drag and polarons are left out, and whether the crystal can be so doped or so heated isn't calculated.", "The remaining notes are on the crystal's structure and ground state.", "r²SCAN puts Cu's and Ag's filled d levels too high, so such a compound's gap is typically 0.6 to 1.1 eV too narrow, and can close."], "values": {"net_doping_per_cm3": [1e+18, 1e+19, 1e+20, 1e+21], "seebeck_coefficient_microvolt_per_K": {"300 K": [678, 480, 282, 85], "600 K": [736, 537, 339, 144], "900 K": [772, 573, 375, 179]}, "seebeck_coefficient_with_scattering_by_density_of_states_microvolt_per_K": {"300 K": [642, 444, 251, 90], "600 K": [741, 543, 346, 166], "900 K": [787, 588, 391, 199]}, "seebeck_coefficient_by_axis_microvolt_per_K": {"best conducting": {"300 K": [673, 474, 276, 85], "600 K": [732, 534, 336, 143], "900 K": [766, 568, 370, 171]}, "second": {"300 K": [682, 483, 286, 78], "600 K": [724, 525, 326, 122], "900 K": [751, 552, 354, 155]}, "third": {"300 K": [689, 491, 294, 109], "600 K": [778, 580, 383, 197], "900 K": [827, 628, 430, 237]}}, "conductivity_over_relaxation_time_1e18_per_ohm_m_s": {"300 K": [0.0079, 0.079, 0.76, 5.6], "600 K": [0.0053, 0.053, 0.52, 4.4], "900 K": [0.0044, 0.044, 0.44, 3.9]}, "conductivity_over_relaxation_time_by_axis_1e18_per_ohm_m_s": {"best conducting": {"300 K": [0.011, 0.11, 1.1, 8.0], "600 K": [0.0074, 0.074, 0.72, 6.2], "900 K": [0.006, 0.06, 0.6, 5.4]}, "second": {"300 K": [0.0094, 0.094, 0.91, 6.7], "600 K": [0.0063, 0.063, 0.61, 4.8], "900 K": [0.0048, 0.048, 0.47, 4.0]}, "third": {"300 K": [0.0028, 0.027, 0.27, 2.1], "600 K": [0.0023, 0.023, 0.23, 2.1], "900 K": [0.0024, 0.024, 0.24, 2.4]}}, "fermi_level_below_the_valence_band_top_eV": {"300 K": [-0.15, -0.09, -0.03, 0.05], "600 K": [-0.35, -0.24, -0.11, 0.03], "900 K": [-0.57, -0.39, -0.21, -0.01]}, "conductivity_mass_in_electron_masses": {"300 K": [3.6, 3.6, 3.7, 5.0], "600 K": [5.3, 5.3, 5.4, 6.4], "900 K": [6.4, 6.4, 6.5, 7.2]}, "seebeck_mass_in_electron_masses": {"300 K": [4.2, 4.2, 4.1, 3.0], "600 K": [3.3, 3.3, 3.2, 2.9], "900 K": [2.9, 2.9, 2.9, 2.7]}, "highest_power_factor_over_relaxation_time_1e10_W_per_m_K2_s": {"300 K": 7.6, "600 K": 9.8, "900 K": 13}, "doping_at_that_power_factor_per_cm3": {"300 K": 3e+20, "600 K": 6e+20, "900 K": 1e+21}, "seebeck_coefficient_at_that_power_factor_microvolt_per_K": {"300 K": 190, "600 K": 188, "900 K": 182}, "gap_of_these_bands_eV": 2.99}, "structure": {"cell": {"a": 17.012, "b": 9.281, "c": 9.454, "beta": 123.32}, "sites": [["Ag", "4e", 0, 0.0681, 0.25], ["Ag", "8f", 0.151, 0.1138, 0.7749], ["Y", "4e", 0, 0.4672, 0.25], ["P", "8f", 0.098, 0.2575, 0.0679], ["S", "8f", 0.0419, 0.3224, 0.5803], ["S", "8f", 0.1251, 0.0527, 0.0235], ["S", "8f", 0.1346, 0.2636, 0.3123], ["S", "8f", 0.1684, 0.4057, 0.0195]], "relaxed_in": "r²SCAN", "starting_structure": "a calculated one from the Materials Project"}, "ground_state": {"method": "r²SCAN", "program": "dft", "energy_above_hull_meV_per_atom": 0, "magnetic_order": "none"}, "notes_on_the_results": {"notes": ["The bands are r²SCAN's, corrected by a fit to HSE06's own levels at 34 k-points. Near the edges the fit misses a point that is left out of it by about 2 meV, on average.", "The bands have a gap of 2.99 eV, against a gap of 2.27 eV in r²SCAN with spin–orbit coupling.", "Within 0.3 eV of their top, the valence bands have maxima at the zone-boundary point k = (0.5, 0.5, −0.5) (2 valleys), at a point near k = (0, 0.37, 0.5) (2 valleys, 0.10 eV lower) and at Γ (one valley, 0.23 eV lower). Here k is in the reciprocal axes of the conventional cell. Valleys with a barrier of under 15 meV between them count as one."]}, "run_times": {"this_property": ["r²SCAN+SOC single point with band energies, 8 runs (28 atoms, 16 k-points): from 11 s (bands at 4 k-points) to 2.0 min (bands at 46 k-points) on 16 vCPUs, summing to 8.0 min.", "Gaussian-process model of a hybrid's correction to the bands, 3 runs: 2 to 3 s each on 4 vCPUs (AMD EPYC), summing to 8 s.", "HSE06+SOC single point with band energies, 5 runs (28 atoms, 6 k-points, bands at 6 k-points, light settings): 2.5 to 4.5 min each on 32 vCPUs (Intel Xeon), summing to 18 min.", "BoltzTraP2, band interpolation and Boltzmann transport (28 atoms, 20 bands, 231 irreducible k-points): 6 s on 4 vCPUs (AMD EPYC).", "BoltzTraP2, band interpolation and search for valleys (28 atoms, 20 bands, 231 irreducible k-points): 3 s on 4 vCPUs (AMD EPYC).", "Together these used 12 vCPU-hours."]}}